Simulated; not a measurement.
{"formula": "Rb2TmYTe4", "space_group": "P2/m", "property": "relaxed structure and formation energy", "method": {"name": "r²SCAN+rVV10", "program": "our DFT code"}, "notes": ["A learned potential took the relaxation's first steps, and DFT finished it. No distortion of lower symmetry was looked for, except any that an order of spins or orbitals brings, so the crystal may be unstable against one.", "The hull is built from a list of measured and predicted phases of these elements, in the same method. Most of those were relaxed by a learned potential and then loosely by DFT, which in a few left the potential's cell as it was.", "A label such as Rb1 counts that element's sites, in the structure's order.", "The formation energy is relative to bcc Rb, hcp Tm (taken without spin, though weak 5d moments would lower that metal by about 25 meV per atom in r²SCAN with 4f frozen), hcp Y (ferromagnetic in r²SCAN+rVV10, unlike the real metal; the moments lower that metal by about 40 meV per Y atom) and trigonal Te.", "Our list of phases has no other structure of this formula, so none was compared.", "Tm is calculated as trivalent, with its 4f electrons held in the core, so their moment and levels are left out. Its PAW file is pslibrary's, regenerated with an added f projector that was set by agreement with VASP.", "Holding 4f in the core leaves false steps in formation energy from one lanthanide to the next. The energy above the hull mostly cancels these steps. A frozen 4f shell overstates the lanthanides' contraction. In our r²SCAN tests against measured cells, insulators' volumes were typically 2% too large with Pr or Nd and 1 to 2% too small with Dy to Tm, against 0.5% too large with Y, La or Lu. Tm's empty 4f level may really lie below the conduction band, and narrow the gap.", "The gap in r²SCAN+rVV10 is typically 20 to 30% too narrow, by our tests."], "structure": {"cell": {"a": 7.724, "b": 4.458, "c": 8.814, "beta": 106.98}, "sites": [["Rb", "1a", 0, 0, 0], ["Rb", "1e", 0.5, 0.5, 0], ["Tm", "1f", 0, 0.5, 0.5], ["Y", "1g", 0.5, 0, 0.5], ["Te", "2m", 0.23, 0, 0.6997], ["Te", "2n", 0.263, 0.5, 0.2987]], "relaxed_in": "r²SCAN+rVV10", "before_relaxation": {"source": "a calculated one from the Alexandria database", "space_group": "P2/m", "cell": {"a": 7.804, "b": 4.506, "c": 8.932, "beta": 106.91}, "sites": [["Rb", "1a", 0, 0, 0], ["Rb", "1e", 0.5, 0.5, 0], ["Tm", "1f", 0, 0.5, 0.5], ["Y", "1g", 0.5, 0, 0.5], ["Te", "2m", 0.2296, 0, 0.6976], ["Te", "2n", 0.2643, 0.5, 0.301]]}}, "values": {"formation_energy_eV_per_atom": -1.64, "energy_above_hull_meV_per_atom": 0, "band_gap_eV": 1.61, "gap_is_direct": true, "least_direct_gap_eV": 1.61, "density_g_per_cm3": 5.37, "volume_Å3_per_atom": 36.29, "magnetic_order_without_4f_moments": "none", "dimensions_of_bonding": 3, "is_polar": false, "nearest_neighbours_Å": {"Tm–Te": 3.06, "Y–Te": 3.09, "Rb–Te": 3.59}, "neighbours": {"Rb1": "6 Te at 3.59 Å [RbTe₆ octahedron, angles 76 to 104°]", "Rb2": "6 Te at 3.62 Å [RbTe₆ octahedron, angles 76 to 104°]", "Tm": "6 Te (2 at 3.06 and 4 at 3.07 Å) [TmTe₆ octahedron, angles 87 to 93°]", "Y": "6 Te (4 at 3.09 and 2 at 3.10 Å) [YTe₆ octahedron, angles 87 to 93°]", "Te1": "2 Tm at 3.07 Å, 1 Y at 3.10 Å and 3 Rb (1 at 3.59 and 2 at 3.62 Å)", "Te2": "1 Tm at 3.06 Å, 2 Y at 3.09 Å and 3 Rb (2 at 3.59 and 1 at 3.62 Å)"}, "lowest_mixture_of_other_formulas": [{"formula": "RbTmTe2", "space_group": "R-3m", "share_of_atoms": 0.5, "formation_energy_eV_per_atom": -1.62, "structure_is_by_analogy": true}, {"formula": "RbYTe2", "space_group": "R-3m", "share_of_atoms": 0.5, "formation_energy_eV_per_atom": -1.66, "structure_is_by_analogy": true}], "energy_above_that_mixture_meV_per_atom": 0}, "notes_on_the_results": {"notes": ["Through its 6 Te, Tm shares edges with 2 Tm and 4 Y. Through its 6 Te, Y shares edges with 4 Tm and 2 Y. That count leaves out Rb.", "No moments survive from a start with parallel spins.", "The band gap is direct, at Γ. The conduction bands are as low at the zone-boundary point k = (0.5, 0.5, −0.5), to within 0.01 eV. The calculation leaves out spin–orbit coupling, which may narrow its gap. In our tests on 257 tellurides, it took 0.2 eV off the gap in the median, and up to 0.6. Here k is in the reciprocal axes of the conventional cell.", "A further run with spin–orbit coupling gave no result, since in it the electrons did not reach self-consistency."], "on_the_method": {"known_error": "On compounds with a large volume per atom in our tests, it missed measured formation enthalpies by 0.06 eV per atom and volumes by 1.7% on average. Its competing phases and elements may have used any of our builds. Put on one zero, their energies agreed within 0.13 meV per atom in nine of ten, but about one magnetic run in fifty ended in another state."}}, "run_times": {"relaxation_and_ground_state": ["The learned potential PET-OMat, first guess at the structure, which DFT may not use (8 atoms): 13 s on 4 vCPUs (AMD EPYC).", "Our DFT code, r²SCAN+rVV10 single point (8 atoms, 32 k-points, spin-polarised): 25 s on 4 vCPUs (Intel Xeon).", "Our DFT code, r²SCAN+rVV10 relaxation (8 atoms, 32 k-points, 6 steps): 28 s on 4 vCPUs (Intel Xeon).", "Our DFT code, r²SCAN+rVV10 relaxation (8 atoms, 140 k-points, 3 steps): 25 s on 16 vCPUs (Intel Xeon).", "Our DFT code, r²SCAN+rVV10 single point with band energies (8 atoms, 32 k-points, bands at 96 k-points): 9 s on 16 vCPUs (Intel Xeon).", "Our DFT code, r²SCAN+rVV10 single point with band energies (8 atoms, 32 k-points, bands at 21 k-points): 18 s on 4 vCPUs (Intel Xeon)."]}}